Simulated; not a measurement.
{"formula": "CeCu2NpO2S2", "space_group": "P4mm", "property": "electric field gradients and quadrupole couplings", "method": {"name": "r²SCAN", "program": "dft", "known_error": "In our tests on 74 crystals, none a known magnet or with a U, 83 quadrupole couplings lay typically 10% from the measured ones, but small ones can be far off, and in four salts with nearly degenerate d orbitals Fe's Mössbauer splittings were mostly 1.6 to 3 times too large."}, "notes": ["The gradients are for atoms at rest. Vzz is the tensor's principal value of largest size. A coupling is the size of eQVzz/h, for the isotope's tabulated quadrupole moment Q (Stone, IAEA, INDC(NDS)-0833, 2021). A site's number counts its element's sites in the structure's order.", "Spin–orbit coupling is left out, which can move the gradients at and beside Ce and Np. In our tests it moved some heavy elements' by next to nothing, and Bi's in Bi₂Se₃ by over half.", "The remaining notes are on the crystal's structure and ground state.", "r²SCAN leaves the 4f electron of trivalent Ce at the Fermi level, which can make an insulator a metal. A partly filled 4f shell has several states in r²SCAN, and a calculation can end in one that is up to 0.1 eV per atom above the lowest.", "A partly filled 5f shell has several states in r²SCAN, and a calculation can end in one that is up to 0.1 eV per atom above the lowest, with another gap and another ranking of the magnetic orders.", "The ground state's moments on neptunium are the spins alone, without the orbital moments that spin–orbit coupling brings. The real moments on neptunium, and their order, may be quite different, or they may vanish.", "r²SCAN puts the filled 5f levels of neptunium too high and the empty ones too low, so the real gap may be much wider than r²SCAN's.", "r²SCAN can choose the wrong magnetic order, or give one to a crystal that really has none."], "caution": "Some of these results are doubtful; see the notes after them.", "structure": {"cell": {"a": 3.917, "c": 8.438}, "sites": [["Ce", "1a", 0, 0, 0], ["Cu", "2c", 0.5, 0, 0.3548], ["Np", "1b", 0.5, 0.5, 0.6995], ["O", "2c", 0.5, 0, 0.8502], ["S", "1a", 0, 0, 0.5193], ["S", "1b", 0.5, 0.5, 0.1911]], "relaxed_in": "r²SCAN", "starting_structure": "a calculated one from the Open Quantum Materials Database"}, "values": {"sites": {"Ce": {"Vzz_1e21_V_per_m2": null}, "Cu": {"Vzz_1e21_V_per_m2": 0.67, "asymmetry": 0.35, "isotope": "63Cu", "quadrupole_coupling_size_MHz": 3.56, "highest_NQR_line_MHz": 1.82}, "Np": {"Vzz_1e21_V_per_m2": null}, "O": {"Vzz_1e21_V_per_m2": 0.85, "asymmetry": 0.46, "isotope": "17O", "quadrupole_coupling_size_MHz": 0.525, "highest_NQR_line_MHz": 0.152}, "S1": {"Vzz_1e21_V_per_m2": -0.86, "asymmetry": 0.05, "isotope": "33S", "quadrupole_coupling_size_MHz": 1.44, "highest_NQR_line_MHz": 0.721}, "S2": {"Vzz_1e21_V_per_m2": -0.69, "asymmetry": 0.35, "isotope": "33S", "quadrupole_coupling_size_MHz": 1.15, "highest_NQR_line_MHz": 0.588}}}, "ground_state": {"method": "r²SCAN", "program": "dft", "energy_above_hull_meV_per_atom": 71, "magnetic_order": "ferromagnetic", "kind_of_order_is_decided_in_this_method": false}, "notes_on_the_results": {"notes": ["In 10²¹ V/m², Vzz comes out as +3.61 (asymmetry 0.95) at Ce and +19.4 (asymmetry 0.08) at Np. That isn't given as a value, since the f shell may be partly filled, and this calculation can't be relied on for which of its orbitals are filled.", "By Löwdin's projections, Cu's d orbitals hold 9.81 electrons, and dxy + dx²−y² − (dxz + dyz)/2 − dz² is +0.01, with z along the axis of Vzz. These counts move charge from anions to cations, so they compare only between sites with like neighbours, and to about 0.03 electron. A positive imbalance makes Vzz more positive, but uneven p orbitals, which aren't counted, often outweigh it.", "The gradients are those of the magnetic state, whose order, uneven filling of the orbitals or slight distortion can give a site a gradient or an asymmetry that the structure's symmetry forbids. Where it makes a site's atoms differ, the largest is given. Vzz runs from +0.57 to +0.67 at Cu and from +0.80 to +0.85 at O. An NQR line leaves out the hyperfine field of that order, which would split it.", "Where the asymmetry is near 1, Vzz's sign and axis say little.", "The remaining notes are on the crystal's structure and ground state.", "A distortion to a lower symmetry shifts atoms by up to 0.03 Å, which is averaged out in the structure that is given."]}, "run_times": {"this_property": ["r²SCAN single point with electric field gradients (16 atoms, 168 k-points, spin-polarised): 5.3 min on 16 vCPUs (Intel Xeon).", "r²SCAN single point (16 atoms, 168 k-points, spin-polarised): 5.3 min on 16 vCPUs (Intel Xeon).", "Together these used 2.8 vCPU-hours."]}}